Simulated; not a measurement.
{"formula": "Cs2KNp2S7", "space_group": "I4/mmm", "property": "band gap", "method": {"name": "HSE06, without phonons or spin–orbit coupling", "program": "dft", "known_error": "In our tests HSE06 left no gap in two magnets that are measured to have one of about 1 eV or more."}, "notes": ["The calculation keeps the crystal's symmetry, so it could miss a gap that needs orbitals or charges to order, or atoms to pair.", "The remaining notes are on the crystal's structure and ground state.", "A partly filled 5f shell has several states in r²SCAN, and a calculation can end in one that is up to 0.1 eV per atom above the lowest, with another gap and another ranking of the magnetic orders.", "The ground state's moments on neptunium are the spins alone, without the orbital moments that spin–orbit coupling brings. The real moments on neptunium, and their order, may be quite different, or they may vanish.", "r²SCAN puts the filled 5f levels of neptunium too high and the empty ones too low, which can close a gap.", "r²SCAN+rVV10 can give a metal moments that are too large, or that the real one lacks, and can choose the wrong order."], "caution": "Some of these results are doubtful; see the notes after them.", "values": {"band_gap_eV": 0.0}, "structure": {"cell": {"a": 5.173, "c": 27.264}, "sites": [["Cs", "4e", 0, 0, 0.1855], ["K", "2a", 0, 0, 0], ["Np", "4e", 0, 0, 0.4061], ["S", "2b", 0, 0, 0.5], ["S", "4e", 0, 0, 0.3163], ["S", "8g", 0, 0.5, 0.0911]], "relaxed_in": "r²SCAN+rVV10", "starting_structure": "a calculated one from the Alexandria database"}, "ground_state": {"method": "r²SCAN+rVV10", "program": "dft", "energy_above_hull_meV_per_atom": 118, "band_gap_eV": 0.0, "band_gap_with_spin_orbit_eV": 0.0, "magnetic_order": "antiferromagnetic"}, "notes_on_the_results": {"notes": ["HSE06's state is the lower of two that were found with the d or f orbitals filled differently, by 5 meV per atom.", "The remaining notes are on the crystal's structure and ground state.", "Spin–orbit coupling takes the ground state's density of states at the Fermi level from 0.18 to 0.25 per eV per atom."]}, "run_times": {"this_property": ["HSE06 single point with band energies (12 atoms, 49 k-points, bands at 9 k-points, spin-polarised): 23 min on 16 vCPUs (AMD EPYC).", "HSE06 single point with band energies, 2 runs (12 atoms, 49 k-points, bands at 9 k-points, spin-polarised): 13 to 19 min each on 32 vCPUs (Intel Xeon).", "PBEsol+U single point, with its SCF unconverged (12 atoms, 9 k-points, spin-polarised): 84 s on 4 vCPUs (Intel Xeon).", "PBEsol+U single point, 3 runs (12 atoms, 9 k-points, spin-polarised): 29 to 82 s each on 4 vCPUs (Intel Xeon), summing to 2.7 min.", "PBEsol+U search for the lowest filling of the orbitals (12 atoms, 9 k-points, spin-polarised, light settings): 6.8 min on 4 vCPUs (Intel Xeon).", "HSE06 single point with band energies, with its SCF unconverged, 2 runs (12 atoms, 49 k-points, bands at 9 k-points, spin-polarised): 3.2 to 4.0 min each on 32 vCPUs (Intel Xeon).", "Together these used 27 vCPU-hours."]}}